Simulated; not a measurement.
{"formula": "CsHBr2", "space_group": "I4/mcm", "property": "relaxed structure and formation energy", "method": {"name": "r²SCAN+rVV10", "program": "dft"}, "notes": ["A learned potential took the relaxation's first steps, and DFT finished it. No distortion of lower symmetry was looked for, except any that an order of spins or orbitals brings, so the crystal may be unstable against one.", "The hull is built from a list of measured and predicted phases of these elements, in the same method. Most of those were relaxed by a learned potential and then loosely by DFT, which in a few left the potential's cell as it was.", "The formation energy leaves out zero-point energy, which matters with so much hydrogen.", "The formation energy is relative to bcc Cs, H₂ molecules and solid Br₂.", "The gap of a halide in r²SCAN+rVV10 is typically 25 to 35% too narrow, by our tests."], "structure": {"cell": {"a": 7.672, "c": 9.067}, "sites": [["Cs", "4a", 0, 0, 0.25], ["H", "4d", 0, 0.5, 0], ["Br", "8h", 0.1569, 0.6569, 0]], "relaxed_in": "r²SCAN+rVV10", "before_relaxation": {"source": "a calculated one, made by putting other elements into a structure from the Materials Project or the Crystallography Open Database and relaxing it with the learned potential PET-OMat", "space_group": "I4/mcm", "cell": {"a": 7.862, "c": 9.552}, "sites": [["Cs", "4a", 0, 0, 0.25], ["H", "4d", 0, 0.5, 0], ["Br", "8h", 0.1542, 0.6542, 0]]}}, "values": {"formation_energy_eV_per_atom": -1.193, "energy_above_hull_meV_per_atom": 5, "cohesive_energy_eV_per_atom": 2.71, "band_gap_eV": 5.23, "gap_is_direct": true, "least_direct_gap_eV": 5.23, "density_g_per_cm3": 3.66, "volume_Å3_per_atom": 33.35, "magnetic_order": "none", "dimensions_of_bonding": 3, "is_polar": false, "nearest_neighbours_Å": {"H–Br": 1.7, "Cs–Br": 3.68}, "neighbours": {"Cs": "8 Br at 3.68 Å [distorted CsBr₈ square antiprism]", "H": "2 Br at 1.70 Å (180° apart)", "Br": "1 H at 1.70 Å and 4 Cs at 3.68 Å"}, "lowest_mixture_of_other_formulas": [{"formula": "CsH2Br3", "space_group": "C2/c", "share_of_atoms": 0.75, "formation_energy_eV_per_atom": -0.898, "structure_is_by_analogy": true}, {"formula": "CsBr", "space_group": "Pm-3m", "share_of_atoms": 0.25, "formation_energy_eV_per_atom": -2.06, "structure_is_from": "the Materials Project"}], "energy_above_that_mixture_meV_per_atom": -5}, "notes_on_the_results": {"notes": ["The crystal lies 5 meV per atom above another structure of this formula, one from our own calculations in space group Pnma. That structure has a formation energy of −1.199 eV per atom and 30.8 Å³ per atom, and is listed with 16 atoms in its primitive cell. On its own mesh of k-points, that structure's gap is 5.2 eV in r²SCAN+rVV10.", "The relaxed crystal is itself among the listed phases, one built by analogy with a form of TlHBr₂.", "No moments survive from a start with parallel spins.", "The band gap is direct, at Γ."], "on_the_method": {"known_error": "On compounds with a large volume per atom in our tests, it missed measured formation enthalpies by 0.06 eV per atom and volumes by 1.7% on average. Its competing phases and elements may have used any of our builds. Put on one zero, their energies agreed within 0.13 meV per atom in nine of ten, but about one magnetic run in fifty ended in another state."}}, "run_times": {"relaxation_and_ground_state": ["r²SCAN+rVV10 single point, 2 runs (8 atoms): 4 s (144 k-points) and 6 s (45 k-points, spin-polarised) on 4 vCPUs (AMD EPYC).", "r²SCAN+rVV10 relaxation (8 atoms, 45 k-points, 5 steps): 6 s on 4 vCPUs (AMD EPYC).", "r²SCAN+rVV10 single point with band energies, 2 runs (8 atoms, 45 k-points): 3 s (bands at 4 k-points) and 5 s (bands at 37 k-points) on 4 vCPUs (AMD EPYC).", "Together these used 96 vCPU-seconds."]}}